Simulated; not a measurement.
{"material": "Ir(001) on Pt₂Si(100) (ThH₂ structure)", "family": "metal films on silicides and a germanide", "design": {"metal": "Ir(001)", "substrate": "Pt2Si(100)"}, "interface": "Ir(001) on Pt₂Si(100) (ThH₂ structure)", "metal_structure": "fcc", "model": "A clean film on a clean face, at 0 K. It is strained to a common cell with at least six of its atoms to a layer, and never to a smaller one or a multiple of that, even where the two lattices match, so it usually meets the face at many different sites. The work of adhesion is the work to part them, or twice the metal's surface energy if that is less. The contact angle follows from it by the Young–Dupré equation.", "method": "r²SCAN+rVV10 with PAW at 450 eV, in the DFT code. The learned potential PET-MAD searched for the face's reconstruction and the film's placing, and DFT relaxed the lowest that it found, with the ceramic's lower half held and the film's outer layers rigid. There is no dipole correction. Each material's crystal and surface energy, and an insulator's band edges, were calculated once beforehand, and aren't among this design's timed runs.", "check_against_measurements": {"summary": "No measurement of wetting was found for these crystals, so the values are unchecked. On insulating oxides and halides, the same method's changes were 0.73 J/m² off, against 0.84 for predicting none.", "properties": {}}, "work_of_adhesion_J_per_m2": 4.11, "work_to_part_J_per_m2": 4.11, "work_to_part_before_sides_relax_J_per_m2": 4.44, "work_to_part_by_PET_MAD_J_per_m2": 3.23, "contact_angle_degrees": 81, "metal_surface_energy_J_per_m2": 3.55, "ceramic_surface_energy_mean_of_both_faces_J_per_m2": 2.01, "first_layer_above_highest_ceramic_atom_angstrom": 2.1, "first_layer_to_nearest_ceramic_atom": {"Ir–Pt": {"least_angstrom": 2.53, "mean_angstrom": 2.7}, "Ir–Si": {"least_angstrom": 2.39, "mean_angstrom": 2.91}}, "in_the_top_angstrom_of_a_cell_of_the_bare_face": "1 Si and 2 Pt", "area_angstrom2": 70.0, "film_principal_strains": [-0.0214, -0.0265], "angle_as_laid_between_film_shortest_in_plane_bond_and_face_shortest_repeat_degrees": 26.7, "k_mesh": [4, 2, 1], "crystals": ["Pt₂Si is indexed in I4/mmm, with a = 3.935 Å, c = 5.933 Å, as DFT relaxed it. It started from the Crystallography Open Database's entry 1539010, which PET-MAD relaxed first."], "structure_relaxed_by_PET_MAD": {"cell_angstrom": [[0.0, 5.933, 0.0], [-11.804, 0.0, 0.0], [0.0, 0.0, 27.042]], "elements": ["Pt", "Pt", "Pt", "Pt", "Pt", "Pt", "Si", "Si", "Si", "Pt", "Pt", "Pt", "Pt", "Pt", "Pt", "Si", "Si", "Si", "Pt", "Pt", "Pt", "Pt", "Pt", "Pt", "Si", "Si", "Si", "Pt", "Pt", "Pt", "Pt", "Pt", "Pt", "Si", "Si", "Si", "Pt", "Pt", "Pt", "Pt", "Pt", "Pt", "Si", "Si", "Si", "Ir", "Ir", "Ir", "Ir", "Ir", "Ir", "Ir", "Ir", "Ir", "Ir", "Ir", "Ir", "Ir", "Ir", "Ir", "Ir", "Ir", "Ir", "Ir", "Ir", "Ir", "Ir", "Ir", "Ir", "Ir", "Ir", "Ir", "Ir", "Ir", "Ir", "Ir", "Ir", "Ir", "Ir", "Ir", "Ir", "Ir", "Ir", "Ir", "Ir"], "positions_angstrom": [[-5.905, 4.548, 5.615], [-1.97, 4.548, 5.615], [-9.839, 4.548, 5.615], [-5.905, 1.379, 5.616], [-1.97, 1.379, 5.616], [-9.839, 1.379, 5.616], [-7.872, 5.931, 5.5], [-3.938, 5.931, 5.5], [-0.003, 5.931, 5.5], [-7.871, 1.495, 7.544], [-3.936, 1.495, 7.544], [-0.002, 1.495, 7.544], [-7.871, 4.436, 7.544], [-3.936, 4.436, 7.544], [-0.002, 4.436, 7.544], [-5.904, 2.966, 7.466], [-1.969, 2.966, 7.466], [-9.838, 2.966, 7.466], [-5.902, 4.45, 9.503], [-1.967, 4.45, 9.503], [-9.836, 4.45, 9.503], [-5.902, 1.483, 9.503], [-1.967, 1.483, 9.503], [-9.836, 1.483, 9.503], [-7.869, 0.0, 9.503], [-3.935, 0.0, 9.503], [0.0, 0.0, 9.503], [-7.849, 1.505, 11.457], [-3.972, 1.466, 11.525], [0.015, 1.444, 11.471], [-7.882, 4.486, 11.472], [-3.896, 4.466, 11.526], [-0.018, 4.428, 11.458], [-5.89, 2.986, 11.548], [-1.976, 2.949, 11.545], [-9.836, 2.966, 11.447], [-5.897, 4.603, 13.407], [-1.806, 4.235, 13.602], [-9.913, 4.372, 13.427], [-6.06, 1.692, 13.599], [-1.966, 1.334, 13.406], [-9.758, 1.563, 13.427], [-7.971, 5.935, 13.536], [-3.929, 5.935, 13.649], [0.104, 5.933, 13.542], [-6.903, 5.894, 15.666], [-5.705, 3.514, 15.782], [-4.506, 7.127, 15.73], [-9.228, 4.752, 15.855], [-8.102, 8.286, 15.604], [-12.781, 5.968, 15.667], [-11.581, 3.576, 15.6], [-10.457, 7.11, 15.853], [-15.176, 4.738, 15.728], [-13.98, 8.348, 15.782], [-6.316, 7.696, 17.648], [-5.113, 5.328, 17.659], [-3.942, 2.964, 17.681], [-8.648, 6.532, 17.678], [-7.464, 4.143, 17.659], [-12.222, 7.719, 17.658], [-11.04, 5.33, 17.678], [-9.843, 2.965, 17.65], [-14.573, 6.534, 17.661], [-13.372, 4.165, 17.648], [-6.893, 5.931, 19.625], [-5.713, 3.558, 19.625], [-4.532, 7.118, 19.625], [-9.254, 4.745, 19.625], [-8.073, 8.304, 19.625], [-12.795, 5.931, 19.625], [-11.615, 3.558, 19.625], [-10.434, 7.118, 19.625], [-15.156, 4.745, 19.625], [-13.975, 8.304, 19.625], [-6.303, 7.711, 21.542], [-5.123, 5.338, 21.542], [-3.942, 2.965, 21.542], [-8.664, 6.524, 21.542], [-7.483, 4.151, 21.542], [-12.205, 7.711, 21.542], [-11.024, 5.338, 21.542], [-9.844, 2.965, 21.542], [-14.566, 6.524, 21.542], [-13.385, 4.151, 21.542]]}, "structure_relaxed_by_DFT": {"cell_angstrom": [[0.0, 5.933, 0.0], [-11.804, 0.0, 0.0], [0.0, 0.0, 27.042]], "elements": ["Pt", "Pt", "Pt", "Pt", "Pt", "Pt", "Si", "Si", "Si", "Pt", "Pt", "Pt", "Pt", "Pt", "Pt", "Si", "Si", "Si", "Pt", "Pt", "Pt", "Pt", "Pt", "Pt", "Si", "Si", "Si", "Pt", "Pt", "Pt", "Pt", "Pt", "Pt", "Si", "Si", "Si", "Pt", "Pt", "Pt", "Pt", "Pt", "Pt", "Si", "Si", "Si", "Ir", "Ir", "Ir", "Ir", "Ir", "Ir", "Ir", "Ir", "Ir", "Ir", "Ir", "Ir", "Ir", "Ir", "Ir", "Ir", "Ir", "Ir", "Ir", "Ir", "Ir", "Ir", "Ir", "Ir", "Ir", "Ir", "Ir", "Ir", "Ir", "Ir", "Ir", "Ir", "Ir", "Ir", "Ir", "Ir", "Ir", "Ir", "Ir", "Ir"], "positions_angstrom": [[-5.905, 4.548, 5.615], [-1.97, 4.548, 5.615], [-9.839, 4.548, 5.615], [-5.905, 1.379, 5.616], [-1.97, 1.379, 5.616], [-9.839, 1.379, 5.616], [-7.872, 5.931, 5.5], [-3.938, 5.931, 5.5], [-0.003, 5.931, 5.5], [-7.871, 1.495, 7.544], [-3.936, 1.495, 7.544], [-0.002, 1.495, 7.544], [-7.871, 4.436, 7.544], [-3.936, 4.436, 7.544], [-0.002, 4.436, 7.544], [-5.904, 2.966, 7.466], [-1.969, 2.966, 7.466], [-9.838, 2.966, 7.466], [-5.902, 4.45, 9.503], [-1.967, 4.45, 9.503], [-9.836, 4.45, 9.503], [-5.902, 1.483, 9.503], [-1.967, 1.483, 9.503], [-9.836, 1.483, 9.503], [-7.869, 0.0, 9.503], [-3.935, 0.0, 9.503], [0.0, 0.0, 9.503], [-7.845, 1.515, 11.443], [-3.989, 1.469, 11.52], [0.018, 1.439, 11.471], [-7.889, 4.492, 11.471], [-3.882, 4.463, 11.52], [-0.027, 4.418, 11.443], [-5.892, 2.997, 11.526], [-1.979, 2.935, 11.524], [-9.838, 2.966, 11.425], [-5.888, 4.6, 13.379], [-1.807, 4.264, 13.563], [-9.938, 4.376, 13.39], [-6.07, 1.667, 13.564], [-1.984, 1.332, 13.377], [-9.74, 1.555, 13.39], [-7.974, 5.91, 13.517], [-3.937, 5.935, 13.598], [0.1, 5.954, 13.519], [-6.913, 5.898, 15.659], [-5.704, 3.513, 15.732], [-4.506, 7.115, 15.686], [-9.234, 4.736, 15.798], [-8.09, 8.274, 15.616], [-12.774, 5.963, 15.659], [-11.597, 3.587, 15.617], [-10.452, 7.125, 15.797], [-15.181, 4.746, 15.682], [-13.984, 8.348, 15.732], [-6.309, 7.699, 17.613], [-5.117, 5.326, 17.609], [-3.941, 2.964, 17.627], [-8.657, 6.524, 17.627], [-7.465, 4.138, 17.612], [-12.221, 7.723, 17.613], [-11.029, 5.337, 17.627], [-9.843, 2.964, 17.61], [-14.569, 6.535, 17.609], [-13.378, 4.162, 17.612], [-6.892, 5.931, 19.582], [-5.712, 3.558, 19.582], [-4.531, 7.117, 19.582], [-9.253, 4.744, 19.582], [-8.072, 8.304, 19.582], [-12.794, 5.931, 19.582], [-11.613, 3.558, 19.582], [-10.433, 7.117, 19.582], [-15.155, 4.744, 19.582], [-13.974, 8.304, 19.582], [-6.302, 7.711, 21.5], [-5.121, 5.337, 21.5], [-3.941, 2.964, 21.5], [-8.662, 6.524, 21.5], [-7.482, 4.151, 21.5], [-12.204, 7.711, 21.5], [-11.023, 5.337, 21.5], [-9.843, 2.964, 21.5], [-14.564, 6.524, 21.5], [-13.384, 4.151, 21.5]]}, "notes_on_the_results": {"warnings": ["The ceramic itself would cleave for less than the work of adhesion, at 4.01 J/m²."]}, "run_times": ["search of a film's placings with PET-MAD (85 atoms): 58 s on 16 vCPUs (Intel Xeon).", "r²SCAN+rVV10 relaxation of a slab, 5 runs (40 to 85 atoms): 27 to 198 s each on 16 vCPUs (AMD EPYC, Intel Xeon)."]}